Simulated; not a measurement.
{"film": "amorphous GeO₂", "guest": "Ir", "method": "Plane-wave PAW DFT in our DFT code, at Γ, in fixed periodic cells with one added atom of the guest. Many starts were proposed by a learned potential, and r²SCAN found every structure here, with a cutoff of 330 eV, coarse grids and a held total spin. Energies are single points at those structures, with a free spin and the program's search for lower electronic states, in r²SCAN, r²SCAN+rVV10 and PBEsol at 570 eV, and in HSE06 and DD-PBE0 at 510 eV. (The cutoffs are smooth, and the program's warnings quote their upper ends, 10% higher.) Another method may prefer another site, spin or path than r²SCAN's. DD-PBE0 is PBE0 with 1/ε∞ of exact exchange, here 0.4. A full shell with a wide gap was tested for a magnetic state only in r²SCAN. There is no spin–orbit coupling, and no thermal or zero-point term. A cell's highest filled and lowest empty Kohn–Sham levels are given where they lie at the guest, shifted for its images, which can put them outside the gap.", "cells": "The film is modelled by 6 periodic cells, with no surface, which were chosen from 11 for a low energy and a wide gap. First the learned potential PET-MAD-S 1.6 quenched them from the melt at a median rate of about 60 K/ps, with springs to keep hot anions from pairing. r²SCAN, in an earlier build of our DFT code, then aged each by keeping whichever of over 100 local disturbances lowered it, and r²SCAN+rVV10 relaxed it to zero stress. This record uses 2 of them.", "check_against_measurements": "We found no measured energy of solution or charge level to check these against. Ten ions' bonds in silica, two silicate glasses and As₂Se₃ were a mean of 3.7% from those in X-ray absorption, and mostly too long, which missed our mark of 3%. The measured ions have compensating charges nearby, which these lack, and six are in a glass of another composition.", "known_errors": "Cells scatter by a median 0.14 eV, and in 10 trials another seed's first search moved the stablest energy by a mean of 0.15 eV (each about 6% of a typical one), and at worst by 0.65 eV. In cells four times as large, 9 energies at charge +1 moved by a mean of 0.02 eV (about 1%), 16 at +2 by 0.10 eV (2%), and 10 at higher charges by 0.25 eV (5%), and at worst by 0.53 eV. About a tenth of charged sites have a potential that is centred away from the guest, and can be further off. VASP's r²SCAN, at the same structures, differed from 21 energies of solution by a mean of 0.04 eV (1.5%). A search twice as hard found a site over 0.1 eV lower for 16 of 81 charges, and ended that much higher for 3. Real films have rarer and deeper sites, and other defects, than a few small cells do, and their density may differ.", "film_alone": {"atoms_in_a_cell": {"Ge": 36, "O": 72}, "density_g_per_cm3": 3.45, "r²SCAN_permittivity_at_Γ_as_a_median_of_three_cells": {"static": 5.12, "optical": 2.5}, "gap_at_Γ_eV": {"r²SCAN": 4.08, "r²SCAN+rVV10": 4.04, "PBEsol": 3.39, "HSE06": 5.33, "DD-PBE0": 7.73}}, "definitions": "An energy of solution is that of moving one atom from its own crystal (fcc Ir, relaxed in each semilocal method on a dense mesh), or from the vacuum, to the lowest site found in a cell. Any electrons go to or from the middle of that method's gap. A real contact sets another Fermi level, and each eV higher adds the charge × 1 eV, so a negative energy needn't mean that the metal dissolves. A charge is the whole cell's, and needn't be the guest's oxidation state. Its images are corrected by Kumagai and Oba's scheme. Charges from −1 to +3 were tried. A learned potential relaxed over 100 starts in a cell, in its voids and its bonds, and at each charge r²SCAN relaxed the lowest few and some others. The guest replaces no atom, so a slow reaction with the film could end lower. A charge has values only if r²SCAN leaves no loose electron, hole or spin in the film in at least half of the cells, though the film's own bonds may take up or give a pair of electrons. A level under 0 or over the gap lies in a band. Two of the film's atoms count as bonded up to 0.33 Å over their covalent radii's sum, unless both are Si, Ge, B or P and they share two or more N, O or C neighbours. A bond is listed as broken or made only if their distance also changes by over 0.5 Å, and a metal's contacts with metals, Si or Ge aren't listed.", "stablest_charge_at_mid-gap": {"r²SCAN": "+1", "r²SCAN+rVV10": "+1", "PBEsol": "+1", "HSE06": "+1", "DD-PBE0": "+1"}, "references'_moments_μB": {"the_free_atom": 3.0}, "mean_charge_levels_over_the_valence_edge_eV": {"r²SCAN": {"+3/+2": 0.65, "+2/+1": 1.17, "+1/0": 2.16, "0/−1": 2.83}, "r²SCAN+rVV10": {"+3/+2": 0.67, "+2/+1": 1.16, "+1/0": 2.17, "0/−1": 2.81}, "PBEsol": {"+3/+2": 0.33, "+2/+1": 0.83, "+1/0": 1.96, "0/−1": 2.46}, "HSE06": {"+3/+2": 1.59, "+2/+1": 1.99, "+1/0": 3.31, "0/−1": 3.66}, "DD-PBE0": {"+3/+2": 3.08, "+2/+1": 3.38, "+1/0": 4.89, "0/−1": 5.04}}, "methods_agree_on": {"the_stablest_charge": true, "the_sign_from_its_crystal": true, "the_sign_from_the_free_atom": true}, "by_charge": {"−1": {"mean_from_its_crystal_eV": {"r²SCAN": 3.67, "r²SCAN+rVV10": 3.75, "PBEsol": 3.8}, "mean_from_the_free_atom_eV": {"r²SCAN": -3.43, "r²SCAN+rVV10": -3.82, "PBEsol": -4.57, "HSE06": -2.41, "DD-PBE0": -1.68}, "r²SCAN_lowest_sites": {"cell 1": {"from_its_crystal_eV": 3.61, "charge_correction_in_that_eV": 0.3, "film's_bonds_changed": {"broken": {"Ge–O": 2}}, "neighbours_Å": "O 1.99, O 2.07, Ge 2.33, Ge 2.36, O 2.47", "guest's_Bader_charge_e": 0.34, "cell's_moment_μB": 0, "highest_filled_level": {"over_the_film's_valence_edge_eV": 3.22, "share_on_the_guest": 0.56}, "atoms_within_3.6_Å_of_the_guest_xyz": "O 0.61 1.40 1.27; O -1.54 -0.88 -1.07; Ge 1.02 1.04 -1.82; Ge 0.93 -2.09 -0.58; O -1.72 -0.85 1.55; Ge -2.82 -0.93 0.08; O 2.29 2.24 -1.36; O 2.60 -1.96 -1.23; O -0.05 2.00 -2.87; O 1.15 -3.26 0.78; Ge 1.10 3.02 1.60"}, "cell 2": {"charge_correction_in_that_eV": 0.26, "film's_bonds_changed": {"broken": {"Ge–O": 2}, "made": {"Ge–O": 1}}, "neighbours_Å": "O 2.01, O 2.05, Ge 2.31, Ge 2.31, O 2.39", "guest's_Bader_charge_e": 0.31, "cell's_moment_μB": 0, "highest_filled_level": {"over_the_film's_valence_edge_eV": 2.99, "share_on_the_guest": 0.57}}}}, "0": {"mean_from_its_crystal_eV": {"r²SCAN": 2.88, "r²SCAN+rVV10": 2.96, "PBEsol": 3.04}, "mean_from_the_free_atom_eV": {"r²SCAN": -4.22, "r²SCAN+rVV10": -4.62, "PBEsol": -5.33, "HSE06": -3.41, "DD-PBE0": -2.85}, "r²SCAN_lowest_sites": {"cell 1": {"from_its_crystal_eV": 2.75, "film's_bonds_changed": {"broken": {"Ge–O": 2}}, "neighbours_Å": "O 1.93, O 1.93, Ge 2.38, Ge 2.45, O 2.47", "guest's_Bader_charge_e": 0.57, "cell's_moment_μB": 1.0, "guest's_Hirshfeld_moment_μB": 0.61, "highest_filled_level": {"over_the_film's_valence_edge_eV": 1.59, "share_on_the_guest": 0.55}, "lowest_empty_level": {"over_the_film's_valence_edge_eV": 2.7, "share_on_the_guest": 0.54}}, "cell 2": {"film's_bonds_changed": {"broken": {"Ge–O": 2}}, "neighbours_Å": "O 1.92, O 1.94, Ge 2.34, Ge 2.38, O 2.64", "guest's_Bader_charge_e": 0.52, "cell's_moment_μB": 1.0, "guest's_Hirshfeld_moment_μB": 0.63, "highest_filled_level": {"over_the_film's_valence_edge_eV": 1.68, "share_on_the_guest": 0.61}, "lowest_empty_level": {"over_the_film's_valence_edge_eV": 2.67, "share_on_the_guest": 0.56}}}}, "+2": {"mean_from_its_crystal_eV": {"r²SCAN": 3.64, "r²SCAN+rVV10": 3.66, "PBEsol": 3.64}, "mean_from_the_free_atom_eV": {"r²SCAN": -3.47, "r²SCAN+rVV10": -3.92, "PBEsol": -4.73, "HSE06": -3.37, "DD-PBE0": -3.39}, "r²SCAN_lowest_sites": {"cell 1": {"from_its_crystal_eV": 3.59, "charge_correction_in_that_eV": 1.16, "film's_bonds_changed": "none", "neighbours_Å": "O 2.03, O 2.04, O 2.05, O 2.09, O 2.34, Ge 2.53", "guest's_Bader_charge_e": 1.08, "cell's_moment_μB": 1.0, "guest's_Hirshfeld_moment_μB": 0.75, "highest_filled_level": {"over_the_film's_valence_edge_eV": -0.17, "share_on_the_guest": 0.63}, "lowest_empty_level": {"over_the_film's_valence_edge_eV": 1.25, "share_on_the_guest": 0.66}}, "cell 2": {"charge_correction_in_that_eV": 1.08, "film's_bonds_changed": {"broken": {"Ge–O": 2}, "made": {"Ge–O": 2}}, "neighbours_Å": "O 1.90, O 1.92, O 2.07, O 2.17, Ge 2.37", "guest's_Bader_charge_e": 1.2, "cell's_moment_μB": 1.0, "guest's_Hirshfeld_moment_μB": 0.6, "highest_filled_level": {"over_the_film's_valence_edge_eV": -0.17, "share_on_the_guest": 0.52}, "lowest_empty_level": {"over_the_film's_valence_edge_eV": 1.09, "share_on_the_guest": 0.53}}}}, "+3": {"mean_from_its_crystal_eV": {"r²SCAN": 5.03, "r²SCAN+rVV10": 5.0, "PBEsol": 5.01}, "mean_from_the_free_atom_eV": {"r²SCAN": -2.07, "r²SCAN+rVV10": -2.57, "PBEsol": -3.36, "HSE06": -2.3, "DD-PBE0": -2.61}, "r²SCAN_lowest_sites": {"cell 1": {"from_its_crystal_eV": 4.64, "charge_correction_in_that_eV": 2.53, "film's_bonds_changed": "none", "neighbours_Å": "O 1.99, O 2.03, O 2.05, O 2.10, O 2.12, O 2.13", "guest's_Bader_charge_e": 1.49, "cell's_moment_μB": 0, "highest_filled_level": {"over_the_film's_valence_edge_eV": -1.06, "share_on_the_guest": 0.61}, "lowest_empty_level": {"over_the_film's_valence_edge_eV": 1.79, "share_on_the_guest": 0.36}, "atoms_within_3.6_Å_of_the_guest_xyz": "O 0.78 -0.51 1.75; O 0.95 -1.53 -0.93; O -0.84 1.57 1.02; O 1.96 0.75 -0.04; O -1.73 -1.18 0.30; O -0.47 0.69 -1.95; Ge 2.45 -0.55 -1.23; Ge 2.20 0.61 1.81; Ge -2.24 0.53 -2.28; Ge -2.15 2.45 0.10; O -2.93 1.23 -0.84; Ge 0.58 -3.25 -0.44; Ge 0.45 -2.09 2.56; Ge -2.27 -2.30 -1.07; Ge -2.44 -1.33 2.00; Ge -0.16 2.41 2.52; Ge 0.61 0.41 -3.41; O 2.24 0.10 -2.79; O 1.58 2.07 2.46; O 0.59 -3.29 1.31"}, "cell 2": {"charge_correction_in_that_eV": 2.14, "film's_bonds_changed": {"broken": {"Ge–O": 1}, "made": {"Ge–O": 1}}, "neighbours_Å": "O 1.82, O 2.04, O 2.08, O 2.08", "guest's_Bader_charge_e": 1.37, "cell's_moment_μB": 2.0, "guest's_Hirshfeld_moment_μB": 1.34, "highest_filled_level": {"over_the_film's_valence_edge_eV": -0.91, "share_on_the_guest": 0.75}, "lowest_empty_level": {"over_the_film's_valence_edge_eV": 0.42, "share_on_the_guest": 0.58}, "atoms_within_3.6_Å_of_the_guest_xyz": "O -1.59 -0.22 -0.87; O -0.83 0.23 1.85; O 1.72 1.13 0.31; O 1.19 -0.42 -1.66; Ge 2.54 0.73 -1.28; Ge 1.09 2.91 0.46; Ge -1.79 0.30 -2.63; O 0.09 -2.27 2.29; Ge -1.10 1.96 2.35; O -0.27 3.20 -0.64; Ge -0.76 -1.08 3.20; O 0.45 2.74 2.08; Ge 0.70 -1.24 -3.28"}}}}, "run_times": ["the guest's starting places, by geometry alone, 2 runs: 11 s each on 4 vCPUs (Intel Xeon).", "relaxations with a learned potential, and not DFT, 20 runs (109 atoms): 4 to 27 s each on one shared H100.", "relaxations at each charge, in r²SCAN at the searches' cutoff, in our DFT code, 2 runs (109 atoms): 274 to 289 s each on one H100.", "single points in r²SCAN, then r²SCAN+rVV10, then PBEsol, with the search for lower states, in our DFT code, 12 runs (108 to 109 atoms): 54 to 820 s each on 8 vCPUs (AMD EPYC, AMD EPYC 9755).", "single points in HSE06, then DD-PBE0, with the search for lower states, in our DFT code, 2 runs (108 atoms): 15 s each on one H200.", "relaxations at each charge, in r²SCAN at the searches' cutoff, in our DFT code, 2 runs (109 atoms): 1,421 to 2,383 s each on 4 vCPUs (AMD EPYC 9755).", "single points in HSE06, then DD-PBE0, with the search for lower states, in our DFT code, 10 runs (109 atoms): 33 to 58 s each on one H100.", "relaxations of the film with the guest taken out, in r²SCAN at the searches' cutoff, in our DFT code, 2 runs (108 atoms): 629 to 656 s each on 4 vCPUs (AMD EPYC 9755).", "single points in r²SCAN, with the search for lower states, in our DFT code (108 atoms): 148 s on 8 vCPUs (AMD EPYC 9755).", "the free atom in r²SCAN, in our DFT code (1 atoms): 272 s on 8 vCPUs (AMD EPYC).", "the free atom in r²SCAN+rVV10, in our DFT code (1 atoms): 353 s on 8 vCPUs (AMD EPYC).", "the free atom in PBEsol, in our DFT code (1 atoms): 389 s on 8 vCPUs (AMD EPYC).", "the free atom in HSE06, in our DFT code (1 atoms): 138 s on 8 vCPUs (AMD EPYC).", "the free atom in DD-PBE0, in our DFT code (1 atoms): 167 s on 8 vCPUs (Intel Xeon).", "the guest's own crystal, relaxed in r²SCAN, in our DFT code (1 atoms): 13 s on 8 vCPUs (AMD EPYC).", "the guest's own crystal, relaxed in r²SCAN+rVV10, in our DFT code (1 atoms): 15 s on 8 vCPUs (AMD EPYC).", "the guest's own crystal, relaxed in PBEsol, in our DFT code (1 atoms): 10 s on 8 vCPUs (AMD EPYC)."]}